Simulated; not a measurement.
{"material": "amorphous Zr₃₉Al₃₇Hf₂₄ oxide", "family": "amorphous high-κ oxides", "design": {"base": "Hf", "second": "Al", "second_percent": 37, "third": "Zr", "third_percent": 39, "fourth": null, "fourth_percent": 0, "nitrogen": 0}, "nominal_atomic_percent": {"Al": 13.14, "Hf": 8.53, "O": 64.48, "Zr": 13.85}, "method": "One cell of this glass, which learned potentials quenched from the melt and DFT then relaxed. One cell's values scatter about the glass's. Springs kept the hot anions from pairing. So fast a quench leaves more disorder than a real glass has, and the composition may really crystallise or unmix. VASP then calculated the cells in r²SCAN+rVV10 at one k-point, without spin. A cell counts as relaxed if no force is over 0.15 eV/Å. A learned potential proposes how the ions follow a strain or a field, and directions in which it slides are pinned. That can leave one cell's modulus a fifth too high. The moduli are Voigt's averages, an upper bound. Neighbours are counted within 1.32 times the cation's usual distance to its three nearest anions, and their means are over the cations. The mean bond length averages each kind of bond's median. The formation energy is from the elements' crystals and molecules, whose runs had their own cutoff and k-meshes, with no correction. The electrons' responses are plain r²SCAN's. The spectrum is of independent electrons on a finer mesh, with the empty bands raised by HSE06's shift. Tauc's line is fitted where α is 30,000 to 200,000 per cm, and no gap is given where it ends well below the cells' lowest transitions. The index is at 633 nm, from ε∞ in a finite field, with that spectrum's dispersion.", "check_against_measurements": {"summary": "Against measurements on dense films and bulk glasses of oxides and oxynitrides, this method's mean error, and its root-mean-square error in a change, were: density 1% low and 5% (45 cases); Young's modulus 18% low and 21% (29 cases); index 1% high and 3% (34 cases); dielectric constant κ 3% low and 37% (76 cases); Tauc gap 13% low and 23% (31 cases, and 1 with no value). Over amorphous materials of all sorts, they were 1% high and 2% for 50 bond lengths, and 1% high and 13% for 53 coordination numbers. No formation energy or thermal conductivity was compared.", "properties": {"density": {"bar": "met", "least_change_taken_as_resolved": "12%"}, "Young's modulus": {"bar": "missed, with an error in a change of 21% (23% among films), against a bar of 11% and 64% for predicting no change", "least_change_taken_as_resolved": "26%"}, "refractive index": {"bar": "missed, with an error in a change of 4.1% among films, against a bar of 3.5% and 19% for predicting no change", "least_change_taken_as_resolved": "7%"}, "dielectric constant κ": {"bar": "missed, with an error in a change of 37% (45% among films), against a bar of 15% and 90% for predicting no change", "least_change_taken_as_resolved": "57%"}, "Tauc gap": {"bar": "missed, with an error in a change of 23%, against a bar of 9% and 39% for predicting no change", "least_change_taken_as_resolved": "26%"}, "mean bond length": {"bar": "missed, with an error in a change of 2.7% among films, against a bar of 2% and 22% for predicting no change", "least_change_taken_as_resolved": "4%"}, "mean coordination number": {"bar": "missed, with an error in a change of 13% (15% among films), against a bar of 10% and 69% for predicting no change", "least_change_taken_as_resolved": "17%"}}}, "known_limit": "In the comparison with measurements, five of nine films with much La or Zr had a calculated κ of 1.6 to 1.8 times the measured one, though two of LaLuO₃ had a third too little. So a rise in κ that comes from adding either may not be real.", "atoms_in_the_cell": {"Al": 14, "Hf": 9, "O": 67, "Zr": 14}, "density_g_per_cm3": 5.87, "youngs_modulus_gpa": 130.838, "mean_coordination": 5.784, "mean_bond_length_angstrom": 2.02, "formation_energy_ev_per_atom": -3.522, "static_dielectric_constant": 17.412, "refractive_index": 2.001, "tauc_gap_ev": 5.465, "bulk_modulus_gpa": 115.283, "shear_modulus_gpa": 49.906, "electronic_dielectric_constant": 3.896, "hse06_gap_between_levels_at_gamma_ev": 5.288, "failures": [], "structure_from_the_learned_potential": {"cubic_cell_side_angstrom": 10.734, "positions_angstrom": {"Al": [[7.278, 10.503, 5.671], [7.183, 5.731, 0.98], [7.879, 10.379, 8.865], [5.37, 9.4, 8.117], [7.047, 3.016, 10.147], [7.742, 1.918, 3.734], [2.665, 7.025, 1.08], [2.179, 7.67, 5.289], [1.556, 1.732, 2.822], [10.432, 10.673, 9.889], [7.732, 0.514, 0.975], [0.854, 9.161, 1.911], [0.435, 5.789, 9.67], [7.146, 3.989, 7.263]], "Hf": [[3.064, 10.269, 6.196], [4.477, 1.765, 0.612], [0.731, 2.204, 5.766], [5.429, 8.679, 0.328], [9.919, 10.564, 4.176], [9.965, 3.878, 1.573], [7.09, 9.205, 3.173], [3.527, 10.159, 2.84], [9.616, 2.567, 8.713]], "O": [[3.714, 6.295, 8.388], [8.523, 3.35, 3.071], [9.566, 6.548, 9.943], [8.829, 8.879, 9.26], [1.676, 8.669, 6.707], [0.232, 10.661, 5.853], [7.314, 9.531, 1.143], [5.241, 2.761, 9.498], [6.034, 6.372, 4.927], [2.568, 8.745, 1.543], [0.668, 4.703, 0.34], [6.585, 1.802, 0.662], [7.12, 7.25, 0.04], [0.849, 6.502, 8.001], [1.524, 10.699, 2.642], [9.402, 7.557, 7.029], [9.904, 2.927, 6.738], [5.323, 8.293, 2.574], [2.681, 6.366, 2.731], [10.369, 9.796, 0.738], [0.092, 4.201, 8.737], [8.824, 5.609, 1.694], [8.459, 7.813, 2.665], [0.384, 1.58, 9.671], [6.29, 5.484, 2.47], [8.844, 3.273, 10.651], [6.058, 2.177, 3.437], [8.407, 9.334, 4.86], [4.581, 2.741, 6.307], [7.095, 3.733, 5.549], [2.905, 3.787, 8.773], [5.759, 4.944, 7.821], [0.789, 2.485, 1.46], [2.163, 1.325, 6.918], [0.002, 1.675, 3.925], [4.08, 8.796, 9.529], [6.479, 4.661, 10.536], [0.805, 6.634, 4.99], [1.184, 4.248, 5.957], [9.509, 0.263, 8.079], [2.995, 8.935, 4.441], [3.061, 1.385, 10.034], [8.299, 1.11, 5.18], [3.414, 1.593, 2.354], [3.559, 3.721, 0.545], [8.656, 0.616, 10.23], [4.377, 6.654, 0.574], [4.148, 8.528, 6.934], [1.833, 6.856, 10.274], [7.57, 2.714, 8.427], [5.996, 10.189, 4.509], [6.96, 10.209, 7.325], [0.164, 7.458, 1.514], [3.384, 6.363, 5.329], [8.472, 5.179, 7.609], [2.133, 2.8, 4.195], [0.835, 9.471, 9.012], [8.281, 0.478, 2.692], [4.746, 10.456, 1.202], [6.285, 9.914, 9.618], [6.306, 7.7, 7.902], [4.077, 4.429, 3.759], [9.122, 5.772, 4.87], [3.562, 0.583, 4.617], [0.339, 4.906, 3.059], [4.379, 0.136, 7.612], [0.07, 8.85, 3.554]], "Zr": [[10.178, 6.806, 3.36], [10.419, 5.404, 6.737], [4.695, 6.378, 3.315], [4.471, 4.857, 9.759], [1.717, 3.054, 10.323], [7.528, 4.927, 4.108], [10.433, 9.282, 7.365], [8.116, 7.015, 8.488], [3.87, 2.095, 8.033], [9.114, 8.028, 0.595], [4.984, 6.548, 6.773], [2.484, 7.905, 8.636], [4.38, 2.496, 4.343], [2.045, 4.893, 4.177]]}}, "structure_relaxed_by_dft": {"cubic_cell_side_angstrom": 10.702, "positions_angstrom": {"Al": [[7.289, 10.494, 5.652], [7.166, 5.703, 0.972], [7.845, 10.35, 8.823], [5.341, 9.383, 8.097], [7.019, 2.996, 10.108], [7.724, 1.919, 3.692], [2.619, 7.013, 1.083], [2.151, 7.651, 5.263], [1.545, 1.737, 2.812], [10.406, 10.613, 9.867], [7.719, 0.498, 0.955], [0.852, 9.127, 1.928], [0.439, 5.763, 9.643], [7.12, 3.964, 7.238]], "Hf": [[3.03, 10.25, 6.183], [4.467, 1.759, 0.614], [0.724, 2.201, 5.745], [5.407, 8.654, 0.328], [9.936, 10.556, 4.116], [9.942, 3.861, 1.572], [7.084, 9.171, 3.171], [3.527, 10.131, 2.846], [9.578, 2.533, 8.692]], "O": [[3.703, 6.282, 8.37], [8.475, 3.366, 3.036], [9.541, 6.523, 9.9], [8.794, 8.849, 9.227], [1.644, 8.638, 6.675], [0.265, 10.656, 5.808], [7.298, 9.491, 1.143], [5.225, 2.746, 9.48], [6.022, 6.378, 4.91], [2.56, 8.74, 1.539], [0.679, 4.709, 0.368], [6.577, 1.784, 0.655], [7.093, 7.22, 0.033], [0.844, 6.467, 7.978], [1.464, 10.664, 2.713], [9.356, 7.517, 7.003], [9.875, 2.944, 6.719], [5.295, 8.292, 2.57], [2.649, 6.356, 2.729], [10.339, 9.757, 0.751], [0.135, 4.146, 8.748], [8.818, 5.618, 1.647], [8.444, 7.781, 2.672], [0.388, 1.548, 9.634], [6.276, 5.487, 2.457], [8.822, 3.256, 10.605], [6.036, 2.162, 3.384], [8.427, 9.33, 4.857], [4.586, 2.751, 6.3], [7.049, 3.703, 5.524], [2.901, 3.797, 8.749], [5.773, 4.96, 7.815], [0.771, 2.458, 1.437], [2.154, 1.335, 6.912], [10.682, 1.734, 3.893], [4.063, 8.769, 9.499], [6.461, 4.636, 10.508], [0.802, 6.582, 4.992], [1.216, 4.219, 5.96], [9.471, 0.27, 8.014], [2.975, 8.91, 4.422], [3.051, 1.378, 10.003], [8.304, 1.126, 5.135], [3.371, 1.569, 2.334], [3.543, 3.715, 0.558], [8.649, 0.604, 10.183], [4.344, 6.639, 0.593], [4.115, 8.511, 6.91], [1.821, 6.842, 10.235], [7.535, 2.68, 8.392], [6.0, 10.169, 4.502], [6.927, 10.195, 7.295], [0.194, 7.42, 1.512], [3.37, 6.358, 5.31], [8.46, 5.128, 7.602], [2.15, 2.773, 4.19], [0.809, 9.432, 8.968], [8.284, 0.476, 2.663], [4.747, 10.434, 1.207], [6.265, 9.897, 9.597], [6.275, 7.705, 7.887], [4.078, 4.423, 3.752], [9.096, 5.726, 4.863], [3.573, 0.582, 4.612], [0.336, 4.855, 3.068], [4.361, 0.146, 7.587], [0.082, 8.783, 3.569]], "Zr": [[10.158, 6.764, 3.36], [10.398, 5.357, 6.71], [4.669, 6.377, 3.295], [4.449, 4.857, 9.752], [1.689, 3.048, 10.28], [7.48, 4.921, 4.107], [10.366, 9.252, 7.31], [8.071, 6.965, 8.464], [3.849, 2.096, 8.015], [9.091, 7.979, 0.599], [4.964, 6.544, 6.759], [2.455, 7.888, 8.598], [4.387, 2.492, 4.343], [2.051, 4.87, 4.178]]}}, "run_times": ["melt and quench on the learned potential PET-MAD-S 1.6 (with VASP's single points, to correct its pressure), 6 runs (96 to 104 atoms): 6,484 to 11,280 s each on 4 vCPUs (AMD EPYC).", "r²SCAN+rVV10 relaxation in VASP, 6 runs (96 to 104 atoms): 236 to 465 s each on 16 vCPUs (AMD EPYC, Intel Xeon).", "r²SCAN response to a field in VASP, 4 runs (96 to 104 atoms): 1,014 to 2,715 s each on 16 vCPUs (AMD EPYC, Intel Xeon).", "r²SCAN+rVV10 force constants in VASP, 4 runs (96 to 104 atoms): 458 to 872 s each on 16 vCPUs (AMD EPYC, Intel Xeon).", "r²SCAN+rVV10 elastic constants in VASP, 5 runs (96 to 104 atoms): 673 to 1,667 s each on 16 vCPUs (AMD EPYC, Intel Xeon).", "HSE06 levels in VASP, 4 runs (96 to 104 atoms): 158 to 248 s each on 16 vCPUs (AMD EPYC, Intel Xeon).", "r²SCAN optical spectrum in VASP, 4 runs (96 to 104 atoms): 539 to 900 s each on 16 vCPUs (AMD EPYC, Intel Xeon).", "r²SCAN+rVV10 elastic constants in VASP, with no result: 753 s on 16 vCPUs (Intel Xeon)."]}